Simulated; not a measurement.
{"formula": "ZnCo2O4", "space_group": "Fd-3m", "property": "large polarons", "method": {"name": "r²SCAN+U (U = 2.3 eV on Co), by Fröhlich's model and Feynman's solution of it, from the band masses, the Born charges and the vibrations at Γ", "program": "dft", "known_error": "In our tests on six simple semiconductors and halides, the electrons' coupling lay within 20% of the value that follows from measurements in five (listed by Devreese, arXiv:cond-mat/0004497) and was half of it in CuCl (whose measured phonon we took from memory), and holes, edges of d or f bands and compounds of Pb, Bi or Po weren't tested."}, "notes": ["Masses are in electron masses, at the polar phonons' energy from each band edge, and α is the Fröhlich coupling. The model leaves out short-range forces, which can trap a carrier whatever its α.", "Here k is in the reciprocal vectors of the cell that is given.", "The remaining notes are on the crystal's structure and ground state.", "In a compound of low-spin Fe, Co or Ni without moments, the gap in r²SCAN+U can be too wide as well as too narrow."], "values": {"electron_frohlich_coupling": 0.874, "electron_polaron_binding_meV": 60, "electron_polaron_mass_m_e": 1.2, "hole_frohlich_coupling": null, "hole_polaron_binding_meV": null, "hole_polaron_mass_m_e": null, "mean_longitudinal_polar_phonon_meV": 68}, "structure": {"origin_choice": 2, "cell": {"a": 8.068}, "sites": [["Zn", "8a", 0.125, 0.125, 0.125], ["Co", "16d", 0.5, 0.5, 0.5], ["O", "32e", 0.2638, 0.2638, 0.2638]], "relaxed_in": "r²SCAN+U (U = 2.3 eV on Co)", "starting_structure": "a guess, made by putting other elements into another crystal's structure, and relaxing or resizing it with learned potentials"}, "ground_state": {"method": "r²SCAN+U", "program": "dft", "energy_above_hull_meV_per_atom": 0, "magnetic_order": "none"}, "notes_on_the_results": {"notes": ["ε∞ is 5.90 and ε₀ is 8.93, and 1/ε∞ − 1/ε₀, as a mean over directions, is 0.0576. The longitudinal polar modes that screen most lie between 26 and 90 meV. One mean stands for them only roughly.", "Electrons, at a point near k = (0.92, 0, 0): the conductivity mass is 0.99, and α uses ⟨√m⟩² = 1.1. Summed over the polar modes, α is 0.87, and with a mean phonon of 68 meV the length √(ħ/2mω) is 7.2 Å. The polaron is bound by 60.1 meV, and its mass is 1.2.", "Holes, at a point near k = (0.72, 0.72, 0): the conductivity mass is 5.0, and α uses ⟨√m⟩² = 5.1. Summed over the polar modes, α is 1.89, and with a mean phonon of 68 meV the length √(ħ/2mω) is 3.3 Å. The polaron is bound by 132 meV, and its mass is 7.5. With the band's anisotropy, the coupling adds to the polaron's mass, to first order, as α = 2.10 would in a round band. By direction and band, the masses run from about 1.9 to 15 or more, so one mass stands for them only roughly. So heavy a carrier, with so short a length, may really be a small polaron, which this model doesn't describe. The conductivity mass and the polaron's mass are unsure, since they depend on how the band is interpolated and averaged between the calculated directions. The band is no ellipsoid, and by a rough estimate its warping could change the polaron's mass by over a fifth. None of these numbers for the holes counts as a value, since in some directions their band turns back short of the energy at which its mass is fitted, so that the fitted masses jump from one direction to the next.", "Each band within 0.12 eV of an edge is calculated out to 0.4 Å⁻¹ from it, and interpolated smoothly between the calculated directions. The conductivity mass is from the carriers' mean squared speed in those bands, by Boltzmann's weights. Their kT is set to two fifths of the phonons' energy, so that a parabolic band's current would be carried at that energy.", "For the coupling and the range of masses, a band is taken as a parabola in each direction, which understates α and the polaron's mass where it flattens further out. Where it doesn't reach the phonons' energy, the parabola is fitted where it comes nearest to that, and is rough. In the coupling, a split-off band counts by its Boltzmann factor at 300 K, or is left out if it's over 0.04 eV away and flat in some direction. A polaron's mass is the conductivity mass times the factor that Feynman's whole solution gives for the ellipsoid that best fits its band.", "The remaining notes are on the crystal's structure and ground state.", "The crystal's relaxation began in space group I4_1/amd with 14 atoms in the primitive cell, and ended within 0.03 Å of the higher symmetry of space group Fd-3m."]}, "run_times": {"this_property": ["r²SCAN+U DFPT Γ-point phonons, permittivity and Born charges with their ground state (14 atoms, 5×5×5 k-mesh, further k-points of its own for the field's response): 44 s on 16 vCPUs (AMD EPYC).", "r²SCAN+U single point with band energies, 2 runs (14 atoms, 7×7×7 k-mesh): 8 s (bands at 92 k-points) and 9 s (bands at 98 k-points) on 16 vCPUs (AMD EPYC).", "r²SCAN+U single point with band energies, 4 runs (14 atoms, 7×7×7 k-mesh): from 12 s (bands at 10 k-points) to 16 s (bands at 6 k-points) on 4 vCPUs (AMD EPYC), summing to 54 s.", "Together these used 20 vCPU-minutes."]}}